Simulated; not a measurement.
{"formula": "Sc4O4S3", "space_group": "Amm2", "property": "surface energy and band edges", "of": {"face": "(1 0 1)", "terminations": ["half a plane of S, with O2S at 0.75 Å beneath it as cut", "half a plane of S, with O at 0.60 Å beneath it as cut"]}, "method": {"name": "r²SCAN on a slab", "program": "dft"}, "notes": ["The cut leaves half of one plane on each side, and a face that ends in a whole plane can have very different values.", "The cut breaks 8.3 Sc–O (2.09 to 2.17 Å), 8.3 Sc–S (2.76 to 3.02 Å) and 1.0 S–S (2.12 Å) bonds per nm², for the two new faces together.", "The slab's two sides differ, so its energy and stress are their means, and any pair of numbers is in the order of the terminations.", "The slab is bare and stoichiometric. A learned potential (PET-OMat) chose its cut.", "The remaining notes are on the crystal's structure and ground state.", "The gap in r²SCAN is typically 20 to 30% too narrow, by our tests."], "caution": "Some of these results are doubtful; see the notes after them.", "values": {"mean_surface_energy_J_per_m2": null, "ionisation_energy_eV": null, "electron_affinity_eV": null}, "structure": {"cell": {"a": 7.825, "b": 3.513, "c": 11.323}, "sites": [["Sc", "2a", 0, 0, 0], ["Sc", "2b", 0.5, 0, 0.0134], ["Sc", "4c", 0.2381, 0, 0.677], ["O", "2a", 0, 0, 0.5928], ["O", "2b", 0.5, 0, 0.6139], ["O", "4c", 0.2459, 0, 0.0767], ["S", "2a", 0, 0, 0.3191], ["S", "4c", 0.3642, 0, 0.3436]], "relaxed_in": "r²SCAN", "starting_structure": "a calculated one from the Alexandria database", "slab": {"atoms": 132, "thickness_A": 19.3, "surface_cell": {"a": 7.03, "b": 13.76, "gamma": 90.0}}}, "ground_state": {"method": "r²SCAN", "program": "dft", "energy_above_hull_meV_per_atom": 52, "magnetic_order": "none"}, "notes_on_the_results": {"notes": ["As cut, the slab has an electric field inside, from a polar cut or from charge that passes between its sides, and it wasn't relaxed. Another termination of this face needn't have one. Such a field tilts a slab's levels, and makes its energy depend on its thickness. So its figures are unreliable, and none is given as a value."], "on_the_method": {"known_error": "None applies, since it gives no value."}}, "run_times": {"this_property": ["The learned potential PET-OMat, first guess at the structure, which DFT may not use (11 atoms): 7 s on 4 vCPUs (Intel Xeon).", "The learned potential PET-OMat, screening and relaxations of candidate slabs, 4 runs (at most 128 atoms): from 1.8 min (1 face) to 6.1 min (13 faces) on 16 vCPUs, summing to 12 min.", "r²SCAN single point, 22 runs: from 9 s (22 atoms, 96 k-points) to 9.2 min (110 atoms, 48 k-points, cell with vacuum) on 16 vCPUs, summing to 40 min.", "r²SCAN single point, 11 runs: from 12 s (11 atoms, 144 k-points) to 1.7 min (44 atoms, 12 k-points, cell with vacuum) on 4 vCPUs (Intel Xeon), summing to 6.5 min.", "r²SCAN relaxation in a fixed cell, 7 runs (cell with vacuum): from 24 s (44 atoms, 10 k-points, 7 steps) to 4.0 min (110 atoms, 12 k-points, 8 steps) on 16 vCPUs, summing to 11 min.", "r²SCAN single point with band energies, 2 runs (66 atoms, 12 k-points, bands at 23 k-points, cell with vacuum): 49 to 53 s each on 16 vCPUs (AMD EPYC).", "r²SCAN single point with band energies, 2 runs (11 atoms, bands at 1 k-point): 8 s (81 k-points) and 8 s (48 k-points) on 4 vCPUs (Intel Xeon).", "HSE06 single point with band energies (11 atoms, 81 k-points, bands at 7 k-points): 17 s on 16 vCPUs (AMD EPYC).", "HSE06 single point, 3 runs (cell with vacuum): from 65 s (44 atoms, 8 k-points) to 3.7 min (66 atoms, 9 k-points) on 16 vCPUs, summing to 6.0 min.", "Together these used 19 vCPU-hours.", "These runs were for 8 cuts of its faces together."]}}